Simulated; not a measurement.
{"formula": "BaAg5Se4", "space_group": "Immm", "property": "relaxed structure and formation energy", "method": {"name": "r²SCAN+rVV10", "program": "dft"}, "notes": ["A learned potential took the relaxation's first steps, and DFT finished it. No distortion of lower symmetry was looked for, except any that an order of spins or orbitals brings, so the crystal may be unstable against one.", "The hull is built from a list of measured and predicted phases of these elements, in the same method. Most of those were relaxed by a learned potential and then loosely by DFT, which in a few left the potential's cell as it was.", "In our tests the cohesive energies of 22 transition metals missed by 0.4 eV per atom on average, and a compound carries its elements' errors in proportion.", "The states at the Fermi level are averaged over about 0.1 eV.", "A label such as Ag1 counts that element's sites, in the structure's order.", "The formation energy is relative to fcc Ag, bcc Ba and trigonal Se.", "Our list of phases has no other structure of this formula, so none was compared."], "values": {"formation_energy_eV_per_atom": -0.49, "energy_above_hull_meV_per_atom": 97, "cohesive_energy_eV_per_atom": 3.38, "band_gap_eV": 0.0, "states_at_fermi_level_per_eV_per_atom": 0.4, "unenhanced_sommerfeld_coefficient_mJ_per_K2_per_mol_of_atoms": 0.95, "density_g_per_cm3": 6.8, "volume_Å3_per_atom": 24.23, "magnetic_order": "none", "dimensions_of_bonding": 3, "is_polar": false, "nearest_neighbours_Å": {"Ag–Se": 2.67, "Ba–Se": 3.17}, "neighbours": {"Ag1": "4 Se at 2.69 Å [AgSe₄ square, angles 76 to 104°]", "Ag2": "4 Se (1 at 2.67, 1 at 2.72 and 2 at 2.76 Å) and 3 Ag (2 at 3.01 and 1 at 3.23 Å) [AgSe₄ tetrahedron, angles 101 to 114°]", "Ba": "6 Se (4 at 3.17 and 2 at 3.27 Å) [BaSe₆ octahedron, angles 84 to 96°]", "Se1": "4 Ag (2 at 2.67 and 2 at 2.69 Å) and 2 Ba at 3.17 Å", "Se2": "6 Ag (2 at 2.72 and 4 at 2.76 Å) and 1 Ba at 3.27 Å"}, "shortest_distances_of_other_pairs_Å": {"Ag–Ba": 3.7}, "lowest_mixture_of_other_formulas": [{"formula": "Ba2Ag8Se7", "space_group": "Pmn2_1", "share_of_atoms": 0.85, "formation_energy_eV_per_atom": -0.668, "structure_is_by_analogy": true}, {"formula": "Ag2Se", "space_group": "P2_12_12_1", "share_of_atoms": 0.15, "formation_energy_eV_per_atom": -0.125, "structure_is_from": "the Materials Project"}], "energy_above_that_mixture_meV_per_atom": 97}, "structure": {"cell": {"a": 4.242, "b": 8.012, "c": 14.261}, "sites": [["Ag", "2a", 0, 0, 0], ["Ag", "8l", 0, 0.2019, 0.32], ["Ba", "2d", 0.5, 0, 0.5], ["Se", "4h", 0, 0.2937, 0.5], ["Se", "4j", 0.5, 0, 0.2708]], "relaxed_in": "r²SCAN+rVV10", "before_relaxation": {"source": "a calculated one from the Alexandria database", "space_group": "Immm", "cell": {"a": 4.351, "b": 7.995, "c": 14.655}, "sites": [["Ag", "2a", 0, 0, 0], ["Ag", "8l", 0, 0.2042, 0.3214], ["Ba", "2d", 0.5, 0, 0.5], ["Se", "4h", 0, 0.2936, 0.5], ["Se", "4j", 0.5, 0, 0.2742]]}}, "notes_on_the_results": {"notes": ["Through its 4 Se, Ag1 shares edges with 2 Ag and 2 Ba, and corners with 8 Ag (Ag–Se–Ag 100°) and 4 Ba. Through its 4 Se, Ag2 shares edges with 3 Ag and 2 Ba, and corners with 12 Ag (Ag–Se–Ag 100 to 151°) and 1 Ba. Through its 6 Se, Ba shares edges with 10 Ag and 2 Ba, and corners with 8 Ag.", "No lower state came from starting with parallel spins. The first, coarse run had moments, which died in the relaxation."], "on_the_method": {"known_error": "On compounds with a large volume per atom in our tests, it missed measured formation enthalpies by 0.06 eV per atom and volumes by 1.7% on average. Its competing phases and elements may have used any of our builds. Put on one zero, their energies agreed within 0.13 meV per atom in nine of ten, but about one magnetic run in fifty ended in another state."}}, "run_times": {"relaxation_and_ground_state": ["The learned potential PET-MAD, first guess at the structure, which DFT may not use (10 atoms): 23 s on 4 vCPUs (Intel Xeon).", "r²SCAN+rVV10 single point, 2 runs (10 atoms): 8 s (135 k-points, light settings) and 25 s (48 k-points, spin-polarised) on 4 vCPUs (AMD EPYC).", "r²SCAN+rVV10 single point, 3 runs (10 atoms): from 7 s (135 k-points, spin-polarised, light settings) to 12 s (384 k-points) on 16 vCPUs (AMD EPYC), summing to 27 s.", "r²SCAN+rVV10 relaxation, 2 runs (10 atoms, 160 k-points, spin-polarised, 6 steps): 32 to 36 s each on 16 vCPUs (Intel Xeon).", "r²SCAN+rVV10 single point with band energies (10 atoms, 192 k-points, bands at 176 k-points): 17 s on 16 vCPUs (AMD EPYC).", "Together these used 34 vCPU-minutes."]}}